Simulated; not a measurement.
{"formula": "FrSc(SeO4)2", "space_group": "P-3", "property": "point defect", "of": {"defect": "interstitial H"}, "method": {"name": "DD-RSH-CAM supercell at one k-point, with the atoms held where r²SCAN left them after a search in PBEsol, and corrected for its size", "program": "VASP 6.6.1, with our DFT code for the band gap and the permittivities, and pydefect 0.10.1 for the correction", "known_error": "This sort of defect wasn't checked systematically, but donors' levels deeper than 0.1 eV were 0.4 eV from measured ones on average, and anion vacancies' 0.2 eV."}, "notes": ["Charges from +1 to −1 were calculated, in a supercell of 48 atoms whose images lie 10.5 Å apart. There, at one mean-value k-point, away from Γ, VASP relaxed twelve defect structures with PBEsol, and then, with r²SCAN, the best at each charge that the defect held. A relaxation stops, often at its first step in the second functional, once it is predicted to gain under 4 meV more in the first or 8 meV in the second, and that gain is counted. One that runs out of steps may have up to 50 meV left. The size correction (after Kumagai and Oba) uses a static permittivity of 7.2 to 7.3 by axis.", "VASP then ran DD-RSH-CAM on four of the defect's structures and on the perfect cell, with the atoms held. Those are the states that were stable in r²SCAN or might become so, and the hybrid hasn't tested any other charge. The valence-band top is the perfect cell's highest level, moved by r²SCAN's step from its k-point to the true top, and the gap of 9.1 eV is DD-RSH-CAM's by our DFT code. These values leave out spin–orbit coupling, which narrows the ground state's gap by 0.04 eV. DD-RSH-CAM's share of exact exchange falls from 100% at short range to 37% at long range, which is the inverse of the crystal's electronic permittivity, and is half way between at 0.4 Å.", "Only its likeliest places were calculated, so a lower one may have been missed. Only the nearest neighbours are listed, so longer bonds may be left out.", "In our tests on nine oxides of Zn, Cd or main-group metals, DD-RSH-CAM's gap was always wider than the measured one, by 0.7 eV on average. So this gap may be too wide, and levels may lie nearer one edge or both than is given.", "The remaining notes are on the crystal's structure and ground state.", "Nearly all the compounds of Fr from which the hull is built are copies of like elements' compounds, so a missing competing phase is likelier than usual.", "The gap in r²SCAN is typically 20 to 30% too narrow, by our tests."], "caution": "Some of these results are doubtful; see the notes after them.", "structure": {"cell": {"a": 5.263, "c": 9.144}, "sites": [["Fr", "1a", 0, 0, 0], ["Sc", "1b", 0, 0, 0.5], ["Se", "2d", "1/3", "2/3", 0.304], ["O", "2d", "1/3", "2/3", 0.1271], ["O", "6g", 0.0678, 0.3486, 0.3646]], "relaxed_in": "r²SCAN", "starting_structure": "a guess, made by putting other elements into another crystal's structure, with its cell estimated from like compounds, by learned potentials and a fit to DFT's volumes"}, "values": {"host_band_gap_eV": 9.14, "stable_charges": [1, -1], "transition_levels": [{"charges": "+1/-1", "above_valence_band_eV": 5.52, "below_conduction_band_eV": 3.63}]}, "ground_state": {"method": "r²SCAN", "program": "our DFT code", "energy_above_hull_meV_per_atom": 0, "magnetic_order": "none"}, "notes_on_the_results": {"notes": ["As the Fermi level rises through the gap, the defect's charge goes from +1 to −1. (+1/−1) lies 5.52 eV above the valence-band top and 3.63 eV below the conduction-band bottom. It takes more than one electron at once (negative U), and there the charge 0 lies 0.55 eV higher.", "Counting from the valence-band top, the study from r²SCAN's energies, in HSE06's gap of 6.2 eV, has (+1/−1) at 3.25 eV. That puts (+1/−1) 2.96 eV below HSE06's conduction-band bottom.", "At a charge of +1, it has 1 O at 1.07 Å. At a charge of −1, it has 1 O at 0.97 Å, and one O atom has moved 1.1 Å towards it.", "At a charge of −1, DD-RSH-CAM leaves a force of 2.3 eV/Å, net of any in the perfect cell, on an atom, so that state might gain up to some tenths of an eV by relaxing.", "In r²SCAN the lowest state at a charge of −1 came from the proton's own structure, and lies 0.55 eV below the best from the other starting structures."]}, "run_times": {"this_property": ["Our DFT code, r²SCAN DFPT permittivity and Born charges with their ground state (12 atoms, 48 k-points, 4×4×4 k-mesh for the field's response in a reduced basis, 128-point k-mesh for the sum of the electric susceptibility): 2.0 min on 16 vCPUs (Intel Xeon).", "Our DFT code, RPA@r²SCAN dielectric matrix at one q-point with its ground state (12 atoms, 4 k-points, 915 empty bands, 150 eV screening cutoff): 8 s on 16 vCPUs (AMD EPYC).", "Our DFT code, DD-RSH-CAM single point (12 atoms, 32 k-points): 18 s on 16 vCPUs (AMD EPYC).", "Our DFT code, r²SCAN single point (12 atoms, 48 k-points): 10 s on 4 vCPUs (Intel Xeon).", "Our DFT code, HSE06 single point (12 atoms, 32 k-points): 19 s on 16 vCPUs (AMD EPYC).", "Our DFT code, r²SCAN single point with band energies (12 atoms, 144 k-points, bands at 4 k-points): 18 s on 4 vCPUs (Intel Xeon).", "Our DFT code, r²SCAN DFPT Γ-point phonons, permittivity and Born charges with their ground state (12 atoms, 48 k-points, 4×4×4 k-mesh for the field's response in a reduced basis, 128-point k-mesh for the sum of the electric susceptibility): 4.0 min on 16 vCPUs (Intel Xeon).", "pydefect, finite-size charge corrections, 16 runs: 1 to 2 s each on 4 vCPUs, summing to 30 s.", "Its runs, timed or not, include those on the perfect crystal, and the semilocal search for the defect's structures."]}}